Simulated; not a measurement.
{"formula": "Mn3SnCl8", "space_group": "R-3m", "property": "magnetic ground state among collinear orders", "method": {"name": "r²SCAN+U+rVV10 (U = 1.7 eV on Mn)", "program": "dft", "known_error": "On oxides and halides with a U in our tests, it told rightly whether a magnet has a net moment or is an antiferromagnet in 158 of 184, missed measured ordered moments by 0.3 μB on average, and gave an order to 10 of 11 that really have none. Its competing phases and elements may have used any of our builds. Put on one zero, their energies agreed within 0.13 meV per atom in nine of ten, but about one magnetic run in fifty ended in another state."}, "notes": ["The moments are spins alone, and a site's is that within a sphere whose radius is about 0.4 of its atom's shortest bond.", "A label such as Cl1 counts that element's sites, in the structure's order.", "The values with spin–orbit coupling rest on a further run, with no atom moved and the spins started along c. All the others leave it out.", "In our tests on five chlorides and bromides, the gap in r²SCAN with a U was up to 1.5 eV too narrow."], "caution": "Some of these results are doubtful; see the notes after them.", "values": {"magnetic_order": "antiferromagnetic", "kind_of_order_is_decided_in_this_method": false, "net_moment_μB_per_formula_unit": 0.0, "site_moments_μB": {"Mn": [4.51, -4.51], "Cl1": [0.07, -0.07], "Cl2": [0.05, -0.05]}, "with_spin_orbit": {"sizes_of_spin_moments_μB": {"Mn": 4.51}}, "without_it_on_the_same_k_points": {"sizes_of_spin_moments_μB": {"Mn": 4.51}}, "list_of_orders": [{"order": "the ground state's order (spins opposed in none of the Mn–Mn pairs at 3.84 Å, all at 6.18 Å and none at 6.66 Å)", "energy_meV_per_magnetic_atom": -0.5}, {"order": "parallel spins", "energy_meV_per_magnetic_atom": 0}, {"order": "spins opposed in 2/3 of the Mn–Mn pairs at 3.84 Å, 1/3 at 6.18 Å and 1/3 at 6.66 Å", "energy_meV_per_magnetic_atom": 1.5}, {"order": "spins opposed in 2/3 of the Mn–Mn pairs at 3.84 Å, 2/3 at 6.18 Å and 1/3 at 6.66 Å", "energy_meV_per_magnetic_atom": 1.7}]}, "structure": {"cell": {"a": 7.689, "c": 17.307}, "sites": [["Mn", "9d", 0.5, 0, 0.5], ["Sn", "3b", 0, 0, 0.5], ["Cl", "6c", 0, 0, 0.2467], ["Cl", "18h", 0.1521, 0.8479, 0.0856]], "relaxed_in": "r²SCAN+U+rVV10 (U = 1.7 eV on Mn)", "starting_structure": "a calculated one from the Alexandria database"}, "ground_state": {"method": "r²SCAN+U+rVV10", "program": "dft", "energy_above_hull_meV_per_atom": 47}, "notes_on_the_results": {"notes": ["By their coarse meshes of k-points, the list's energies can be several meV off.", "The crystal's relaxation began in space group C2/m with 12 atoms in the primitive cell, and ended within 0.03 Å of the higher symmetry of space group R-3m.", "The magnetic order is undecided, since the lowest states are too close to rank with confidence. One of them has a net moment of 15.0 μB per formula unit, and the values are for another. Spins are parallel out to 3.84 Å, and opposed in all of the Mn–Mn pairs at 6.18 Å and in none at 6.66 Å. The spins form alternating (001) layers, 5.8 Å apart.", "This is the lowest state found from 11 collinear starts. The list's distances and energies, per Mn, are from rougher runs with fewer k-points, on the structure relaxed from parallel spins. With the two compared states relaxed and with the full k-points, this state lies 0.5 meV per Mn below parallel spins. The gap depends on the order: in r²SCAN+U+rVV10 and on the same k-points, another state, with a net moment of 15.0 μB per formula unit, has a gap that is 0.10 eV narrower. The list leaves out further states, from +1.7 up."]}}